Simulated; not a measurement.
{"material": "amorphous SiO₂/largely crystalline HfO₂ with an oxide layer of 75% Lu and 25% Be", "family": "dipole layers between amorphous silica and largely crystalline hafnia", "design": {"dopant": "Lu", "codopant": "Be", "share": 25}, "added_cations_1e14_per_cm2": {"Be": 1.81, "Lu": 5.44}, "method": "Learned potentials made this structure. NEP89 quenched the two films, and PET-MAD relaxed them, and then, with every mass set to 25 u, melted the middle of the stack at 5000 K, held it at 3200 K for 4.5 ps, cooled it to 1400 K in 9 ps and then to 100 K, and relaxed it. r²SCAN at 500 eV (PAW, Γ point, dipole correction) then relaxed it for up to 12 steps, towards 0.12 eV/Å. Atoms tagged 0 stayed where the potentials put them, and those tagged 2 moved as one body. The undoped stacks' and crystalline oxides' values were calculated beforehand in the DFT code, with the same PAW files. A threshold shift is the vacuum step of a blank, which is the same stack with a layer of HfO₂, less this stack's.", "check_against_measurements": "This method missed its check: for six elements, differences between mean shifts were 0.32 V off, where 0.25 was allowed and predicting no change gives 0.44. That supports a large change's direction, and not its size. The other quantities are unchecked. No measured shift was compared for Be. No measured shift was compared for Lu.", "limits": "There is no silicon channel, gate metal or fixed charge, and the layer was put at the interface by hand. The potentials have no explicit long-range electrostatics. PET-MAD's energies favour large dipoles more than r²SCAN's do, so it probably exaggerates differences between layers. The slab's free faces can set its gap. The melt's height is fixed by an assumed volume for each oxide, which the added thickness mostly repeats.", "note": "This is one small glass. Its step scatters from glass to glass by 0.6 to 1.2 V, depending on the layer, so only the mean of many is a prediction. A state's shares are as the DFT code divides it among the atoms, and another division would give other shares.", "zero_of_the_shifts": "The blank only adds HfO₂ to HfO₂, which should shift nothing, yet its vacuum step lies 0.26 ± 0.05 V from that of the stack with no layer, for an unknown cause. So the zero of these shifts is unsure by about that much, and those from the blank were mostly more negative than the measured ones. This layer's mean shift is negative from the blank and positive from the stack with no layer, so the calculation doesn't show which way it moves a threshold.", "threshold_shift_of_all_cells_V": {"mean": -0.246, "standard_error": 0.077, "cells": 128, "mean_from_the_stack_with_no_layer": 0.019}, "r2SCAN": {"vacuum_step_hafnia_less_silica_eV": -1.822, "slab_gap_eV": 3.92, "highest_filled_state_shares": {"O": 0.94, "Si": 0.02, "Hf": 0.01, "Lu": 0.03, "Be": 0.0}, "lowest_empty_state_shares": {"O": 0.4, "Si": 0.0, "Hf": 0.6, "Lu": 0.0, "Be": 0.0}, "threshold_shift_V": -0.032, "largest_force_left_eV_per_angstrom": 0.113, "dopants": {"Be": {"effective_coordination_number": 3.37, "oxygen_bond_angstrom": 1.606, "share_of_its_oxygens_on_Si": 0.14, "share_of_its_oxygens_on_Hf": 0.86}, "Lu": {"effective_coordination_number": 4.94, "oxygen_bond_angstrom": 2.188, "share_of_its_oxygens_on_Si": 0.64, "share_of_its_oxygens_on_Hf": 0.41}}, "Si_O_Si_bridges": 40, "oxygens_on_one_Si": 16, "O_O_bonds": 0}, "structure_from_the_learned_potentials": {"cell_angstrom": [10.5, 10.5, 28.0], "elements": "O O O O O O O O O O Si O O Si O Si O Si Si Si O O Si O Si Si O O O O O O O O O Si Si Si Si O O O O Si Si Si Si O O O O O O Si O Si Si Si O Si Si O O O Si O O O O O O O Hf O O Hf O O O Hf Hf O Hf O Hf Hf Hf Hf O Hf O O Hf O O O Hf Hf Hf O O O O O O O O O O O O Hf Hf O Hf Hf O O O Hf O O Hf O O O O O Hf O O O O O O Hf O O Hf O O O O Hf O O O Lu Be Lu O O O O O Lu O O O Be Lu Lu Lu", "tags": "0000001010011001100101110011100000010111111100110101001010111010101111111112112222111122112121221122222111122212112212111111212121221221221122221111111111111111111", "positions_angstrom": [[5.554, 1.892, 6.027], [6.562, 4.452, 5.518], [10.26, 9.547, 7.464], [0.335, 1.472, 8.583], [4.855, 10.169, 7.391], [3.696, 0.195, 5.05], [9.106, 2.583, 11.792], [0.95, 10.071, 5.137], [10.045, 7.656, 12.866], [6.982, 8.707, 7.492], [5.445, 3.518, 6.321], [1.204, 2.547, 15.315], [4.247, 1.378, 11.574], [2.313, 3.588, 5.954], [0.058, 5.784, 7.73], [3.522, 7.079, 9.367], [5.39, 5.968, 12.377], [0.138, 5.9, 6.115], [1.889, 1.726, 8.186], [6.619, 5.428, 11.539], [4.656, 7.613, 8.296], [1.93, 7.142, 8.948], [6.61, 4.186, 15.511], [7.921, 3.624, 9.45], [2.177, 0.62, 5.51], [10.296, 10.442, 8.792], [6.768, 3.802, 11.768], [2.824, 1.715, 9.474], [7.0, 1.409, 10.693], [8.821, 9.131, 5.433], [3.919, 3.954, 5.863], [5.776, 3.847, 7.911], [0.394, 7.495, 5.765], [2.238, 0.575, 7.119], [6.264, 9.827, 5.251], [3.521, 8.444, 12.12], [7.304, 8.705, 5.878], [2.942, 2.023, 11.051], [0.664, 6.074, 9.205], [2.114, 6.093, 11.833], [8.762, 10.404, 9.404], [6.422, 5.67, 9.922], [3.796, 8.072, 10.609], [2.533, 4.962, 10.79], [7.601, 5.665, 5.961], [6.919, 4.729, 8.715], [7.448, 10.345, 10.366], [6.644, 6.84, 17.299], [7.612, 5.646, 7.583], [3.736, 5.544, 9.834], [9.173, 5.46, 5.514], [2.199, 9.404, 12.188], [2.057, 3.175, 7.502], [10.387, 9.056, 5.921], [0.69, 9.916, 10.083], [5.102, 0.3, 5.907], [7.667, 1.322, 15.34], [5.566, 8.991, 8.257], [1.296, 4.685, 9.768], [1.02, 10.34, 11.62], [7.798, 2.852, 10.909], [7.103, 7.134, 5.424], [8.025, 6.15, 11.945], [1.957, 2.213, 5.088], [9.633, 6.331, 11.974], [1.336, 4.87, 5.604], [6.143, 9.606, 9.67], [7.654, 2.988, 15.051], [4.754, 9.177, 12.831], [10.099, 6.519, 10.369], [2.933, 3.581, 11.502], [7.564, 9.768, 11.89], [3.18, 0.354, 18.706], [2.592, 5.044, 14.535], [8.027, 8.119, 15.439], [1.368, 7.19, 21.417], [8.421, 9.681, 19.05], [3.139, 6.989, 17.394], [8.368, 5.825, 22.893], [10.118, 4.525, 22.522], [4.87, 1.941, 21.42], [4.87, 5.822, 22.889], [1.105, 2.81, 17.329], [10.013, 1.591, 17.46], [3.092, 5.692, 18.879], [1.405, 6.394, 13.725], [6.616, 9.774, 22.519], [6.621, 4.529, 22.52], [10.131, 6.856, 17.272], [6.674, 0.265, 18.797], [6.616, 8.301, 21.127], [1.55, 7.975, 15.304], [1.367, 1.939, 21.421], [1.533, 9.607, 18.82], [1.367, 8.63, 22.942], [8.366, 0.572, 22.897], [8.42, 8.234, 17.475], [10.237, 0.143, 18.826], [10.116, 9.776, 22.52], [3.119, 3.051, 21.136], [10.118, 3.051, 21.134], [8.365, 8.631, 22.939], [4.871, 3.382, 22.946], [1.549, 1.427, 11.754], [10.127, 9.368, 17.194], [4.668, 4.389, 18.609], [6.844, 4.147, 17.143], [4.864, 0.572, 22.892], [10.118, 8.301, 21.13], [3.118, 8.302, 21.13], [1.584, 4.428, 18.532], [8.367, 7.189, 21.415], [1.287, 8.096, 17.292], [10.354, 10.473, 12.719], [4.867, 7.19, 21.415], [3.119, 4.525, 22.522], [9.99, 4.113, 17.27], [1.369, 5.821, 22.89], [6.606, 9.341, 17.383], [6.604, 5.513, 18.803], [1.304, 6.889, 19.273], [1.425, 1.64, 19.172], [10.124, 5.565, 18.788], [3.242, 2.285, 17.297], [8.369, 3.382, 22.947], [8.328, 4.412, 19.18], [10.115, 5.773, 20.934], [8.222, 1.713, 19.348], [8.368, 1.939, 21.422], [5.106, 7.787, 15.505], [1.367, 3.379, 22.95], [3.11, 0.524, 20.936], [6.727, 0.354, 14.516], [3.118, 5.774, 20.936], [10.114, 0.523, 20.937], [4.918, 8.204, 17.608], [4.867, 8.63, 22.943], [6.615, 0.524, 20.936], [8.43, 2.942, 17.786], [4.944, 6.895, 19.283], [1.365, 0.571, 22.894], [6.62, 5.774, 20.932], [6.621, 3.052, 21.133], [3.116, 9.777, 22.52], [4.916, 1.743, 19.166], [6.772, 5.688, 14.959], [3.878, 0.804, 14.375], [10.316, 2.071, 13.404], [6.758, 7.164, 15.616], [8.743, 9.294, 13.681], [7.286, 1.348, 16.96], [3.373, 9.625, 16.989], [9.135, 0.897, 14.792], [5.09, 3.843, 15.1], [8.374, 6.915, 19.211], [3.519, 9.257, 14.837], [10.395, 5.196, 12.896], [4.828, 9.698, 19.099], [3.2, 7.49, 13.424], [4.347, 2.909, 18.302], [3.319, 2.65, 15.04], [4.591, 5.953, 14.258], [5.638, 0.508, 12.735]]}, "structure_after_r2SCAN": {"cell_angstrom": [10.5, 10.5, 28.0], "elements": "O O O O O O O O O O Si O O Si O Si O Si Si Si O O Si O Si Si O O O O O O O O O Si Si Si Si O O O O Si Si Si Si O O O O O O Si O Si Si Si O Si Si O O O Si O O O O O O O Hf O O Hf O O O Hf Hf O Hf O Hf Hf Hf Hf O Hf O O Hf O O O Hf Hf Hf O O O O O O O O O O O O Hf Hf O Hf Hf O O O Hf O O Hf O O O O O Hf O O O O O O Hf O O Hf O O O O Hf O O O Lu Be Lu O O O O O Lu O O O Be Lu Lu Lu", "tags": "0000001010011001100101110011100000010111111100110101001010111010101111111112112222111122112121221122222111122212112212111111212121221221221122221111111111111111111", "positions_angstrom": [[5.554, 1.892, 6.027], [6.562, 4.452, 5.518], [10.26, 9.547, 7.464], [0.335, 1.472, 8.583], [4.855, 10.169, 7.391], [3.696, 0.195, 5.05], [9.154, 2.581, 11.674], [0.95, 10.071, 5.137], [10.11, 7.659, 12.79], [6.982, 8.707, 7.492], [5.445, 3.518, 6.321], [1.348, 2.563, 15.057], [4.344, 1.546, 11.534], [2.313, 3.588, 5.954], [0.058, 5.784, 7.73], [3.504, 7.062, 9.307], [5.392, 5.966, 12.301], [0.138, 5.9, 6.115], [1.889, 1.726, 8.186], [6.653, 5.431, 11.514], [4.656, 7.613, 8.296], [1.92, 7.12, 8.894], [6.757, 4.231, 15.27], [7.937, 3.623, 9.405], [2.177, 0.62, 5.51], [10.296, 10.442, 8.792], [6.811, 3.805, 11.737], [2.861, 1.728, 9.448], [7.022, 1.411, 10.649], [8.821, 9.131, 5.433], [3.919, 3.954, 5.863], [5.776, 3.847, 7.911], [0.394, 7.495, 5.765], [2.238, 0.575, 7.119], [6.264, 9.827, 5.251], [3.568, 8.44, 12.019], [7.304, 8.705, 5.878], [2.995, 2.08, 11.008], [0.661, 6.064, 9.187], [2.108, 6.153, 11.75], [8.768, 10.415, 9.356], [6.443, 5.684, 9.909], [3.749, 8.106, 10.503], [2.531, 4.983, 10.754], [7.601, 5.665, 5.961], [6.919, 4.729, 8.715], [7.465, 10.349, 10.302], [6.81, 6.89, 17.056], [7.612, 5.646, 7.583], [3.738, 5.535, 9.794], [9.173, 5.46, 5.514], [2.26, 9.422, 12.176], [2.057, 3.175, 7.502], [10.387, 9.056, 5.921], [0.74, 9.894, 10.033], [5.102, 0.3, 5.907], [7.794, 1.374, 15.125], [5.566, 8.991, 8.257], [1.291, 4.674, 9.754], [1.098, 10.343, 11.55], [7.819, 2.858, 10.853], [7.103, 7.134, 5.424], [8.054, 6.15, 11.936], [1.957, 2.213, 5.088], [9.662, 6.322, 11.937], [1.336, 4.87, 5.604], [6.135, 9.628, 9.656], [7.78, 3.027, 14.785], [4.822, 9.196, 12.652], [10.095, 6.517, 10.335], [2.896, 3.619, 11.518], [7.616, 9.742, 11.793], [3.359, 0.429, 18.438], [2.666, 5.088, 14.45], [8.185, 8.133, 15.238], [1.565, 7.249, 21.13], [8.597, 9.742, 18.795], [3.334, 7.035, 17.106], [8.565, 5.884, 22.606], [10.316, 4.584, 22.234], [5.068, 2.0, 21.133], [5.068, 5.881, 22.602], [1.291, 2.879, 17.051], [10.204, 1.662, 17.186], [3.288, 5.745, 18.591], [1.458, 6.434, 13.644], [6.814, 9.833, 22.232], [6.818, 4.588, 22.233], [10.327, 6.913, 17.008], [6.856, 0.33, 18.527], [6.814, 8.36, 20.84], [1.662, 8.077, 15.111], [1.564, 1.998, 21.134], [1.703, 9.696, 18.591], [1.564, 8.689, 22.655], [8.563, 0.631, 22.609], [8.605, 8.284, 17.24], [10.398, 0.222, 18.555], [10.313, 9.835, 22.233], [3.316, 3.11, 20.848], [10.316, 3.11, 20.846], [8.562, 8.69, 22.652], [5.069, 3.44, 22.659], [1.632, 1.424, 11.702], [10.301, 9.427, 16.959], [4.849, 4.446, 18.304], [7.04, 4.202, 16.892], [5.062, 0.631, 22.604], [10.316, 8.36, 20.843], [3.315, 8.362, 20.842], [1.764, 4.506, 18.248], [8.565, 7.248, 21.127], [1.472, 8.18, 17.09], [10.398, 10.502, 12.588], [5.064, 7.249, 21.128], [3.316, 4.584, 22.235], [10.177, 4.179, 16.979], [1.566, 5.88, 22.603], [6.792, 9.398, 17.14], [6.788, 5.556, 18.529], [1.504, 6.958, 18.996], [1.612, 1.723, 18.899], [10.322, 5.617, 18.5], [3.418, 2.354, 17.002], [8.566, 3.441, 22.659], [8.533, 4.467, 18.914], [10.313, 5.832, 20.647], [8.441, 1.764, 19.073], [8.566, 1.998, 21.134], [5.286, 7.872, 15.291], [1.565, 3.438, 22.662], [3.308, 0.582, 20.648], [6.864, 0.374, 14.34], [3.315, 5.833, 20.648], [10.311, 0.582, 20.649], [5.103, 8.276, 17.365], [5.065, 8.689, 22.656], [6.812, 0.583, 20.648], [8.629, 3.012, 17.522], [5.125, 6.948, 19.014], [1.562, 0.63, 22.607], [6.817, 5.833, 20.645], [6.818, 3.111, 20.845], [3.314, 9.836, 22.233], [5.096, 1.824, 18.878], [6.903, 5.734, 14.734], [4.056, 0.836, 14.215], [10.423, 2.134, 13.255], [6.911, 7.204, 15.396], [8.826, 9.332, 13.519], [7.423, 1.436, 16.737], [3.516, 9.668, 16.776], [9.27, 0.939, 14.652], [5.22, 3.88, 14.938], [8.565, 6.966, 18.94], [3.625, 9.313, 14.645], [10.442, 5.195, 12.857], [5.004, 9.774, 18.841], [3.296, 7.485, 13.319], [4.542, 2.967, 17.977], [3.444, 2.72, 14.707], [4.662, 6.008, 14.2], [5.719, 0.528, 12.591]]}, "run_times": ["melt and quench of 2 cells with the learned potential PET-MAD, 64 runs (163 atoms): 2,660 to 5,688 s each on 4 vCPUs (AMD EPYC, Intel Xeon).", "r²SCAN relaxation, 128 runs (163 atoms): 134 to 571 s each on 16 vCPUs (AMD EPYC, Intel Xeon).", "HSE06 single point, 4 runs (163 atoms): 427 to 854 s each on 16 vCPUs (AMD EPYC, Intel Xeon)."]}